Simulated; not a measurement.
{"formula": "Li3HoBiSb", "space_group": "P3m1", "property": "relaxed structure and formation energy", "method": {"name": "r²SCAN", "program": "our DFT code", "known_error": "On compounds of trivalent lanthanides with 4f in the core in our tests, it missed measured volumes by 1.5% and five formation enthalpies by 0.1 eV per atom on average. Its competing phases and elements may have used any of our builds. Put on one zero, their energies agreed within 0.13 meV per atom in nine of ten, but about one magnetic run in fifty ended in another state."}, "notes": ["A learned potential took the relaxation's first steps, and DFT finished it. No distortion of lower symmetry was looked for, except any that an order of spins or orbitals brings, so the crystal may be unstable against one.", "The values with spin–orbit coupling rest on a further run, with no atom moved. All the others leave it out. In our tests on six compounds, our DFT code and VASP differed by 0.01 eV per atom on average in the coupling's effect on the formation energy. The coupling's change in the states at the Fermi level is from a coarse mesh of k-points, which in our tests left it up to 0.06 per eV per atom off.", "The hull is built from a list of measured and predicted phases of these elements, in the same method. Most of those were relaxed by a learned potential and then loosely by DFT, which in a few left the potential's cell as it was.", "A label such as Li1 counts that element's sites, in the structure's order.", "Our list of phases has no other structure of this formula, so none was compared.", "Ho is calculated as trivalent, with its 4f electrons held in the core, so their moment and levels are left out. Its PAW file is pslibrary's, regenerated with an added f projector that was set by agreement with VASP.", "Holding 4f in the core leaves false steps in formation energy from one lanthanide to the next. The energy above the hull mostly cancels these steps. A frozen 4f shell overstates the lanthanides' contraction.", "Its values with spin–orbit coupling are our DFT code's without it, plus the changes that VASP finds in r²SCAN, since our DFT code can't add it with our PAW files that hold 4f electrons in the core."], "caution": "Some of these results are doubtful; see the notes after them.", "values": {"formation_energy_eV_per_atom": -0.876, "energy_above_hull_meV_per_atom": 1, "band_gap_eV": 0.0, "states_at_fermi_level_per_eV_per_atom": 0.014, "unenhanced_sommerfeld_coefficient_mJ_per_K2_per_mol_of_atoms": 0.03, "density_g_per_cm3": 6.58, "volume_Å3_per_atom": 21.73, "magnetic_order_without_4f_moments": "none", "formation_energy_with_spin_orbit_eV_per_atom": -0.863, "band_gap_with_spin_orbit_eV": 0.0, "states_at_fermi_level_with_spin_orbit_per_eV_per_atom": 0.04, "dimensions_of_bonding": 3, "is_polar": true, "nearest_neighbours_Å": {"Li–Sb": 2.73, "Li–Bi": 2.76, "Li–Li": 2.84, "Ho–Sb": 3.17}, "neighbours": {"Li1": "6 Li (3 at 2.84 and 3 at 2.85 Å), 3 Sb at 3.20 Å, 3 Bi at 3.23 Å and 2 Ho at 3.56 and 3.66 Å", "Li2": "3 Sb at 2.73 Å, 3 Li at 2.85 Å, 1 Bi at 2.94 Å and 3 Ho at 3.62 Å [3 more Li at 3.39 Å]", "Li3": "3 Bi at 2.76 Å, 3 Li at 2.84 Å, 1 Sb at 2.86 Å and 3 Ho at 3.70 Å [3 more Li at 3.39 Å]", "Ho": "3 Sb at 3.17 Å, 3 Bi at 3.19 Å and 8 Li at 3.56 to 3.70 Å", "Bi": "7 Li (3 at 2.76, 1 at 2.94 and 3 at 3.23 Å) and 3 Ho at 3.19 Å", "Sb": "7 Li (3 at 2.73, 1 at 2.86 and 3 at 3.20 Å) and 3 Ho at 3.17 Å"}, "lowest_mixture_of_other_formulas": [{"formula": "Li3HoBi2", "space_group": "P-3m1", "share_of_atoms": 0.5, "formation_energy_eV_per_atom": -0.794, "structure_is_by_analogy": true}, {"formula": "Li3HoSb2", "space_group": "P-3m1", "share_of_atoms": 0.5, "formation_energy_eV_per_atom": -0.962, "structure_is_from": "the Materials Project"}], "energy_above_that_mixture_meV_per_atom": 1}, "structure": {"cell": {"a": 4.567, "c": 7.219}, "sites": [["Li", "1a", 0, 0, 0], ["Li", "1b", "1/3", "2/3", 0.1496], ["Li", "1c", "2/3", "1/3", 0.8536], ["Ho", "1a", 0, 0, 0.4931], ["Bi", "1b", "1/3", "2/3", 0.7421], ["Sb", "1c", "2/3", "1/3", 0.2501]], "relaxed_in": "r²SCAN", "before_relaxation": {"source": "a calculated one from the Open Quantum Materials Database", "space_group": "P3m1", "cell": {"a": 4.564, "c": 7.147}, "sites": [["Li", "1a", 0, 0, 0], ["Li", "1b", "1/3", "2/3", 0.1523], ["Li", "1c", "2/3", "1/3", 0.851], ["Ho", "1a", 0, 0, 0.4922], ["Bi", "1b", "1/3", "2/3", 0.7429], ["Sb", "1c", "2/3", "1/3", 0.2494]]}}, "notes_on_the_results": {"notes": ["The states at the Fermi level are averaged over about 0.1 eV. The mesh of k-points doesn't resolve so few, so they and the Sommerfeld coefficient are only rough.", "The formation energy is relative to bcc Li, hcp Ho (taken without spin, though weak 5d moments would lower that metal by about 20 meV per atom in r²SCAN with 4f frozen), rhombohedral Bi and rhombohedral Sb.", "No moments survive from a start with parallel spins.", "Any gap is under 0.05 eV, as the valence and conduction bands touch or nearly do. They are at most 0.01 eV apart.", "In VASP's r²SCAN it has no gap with spin–orbit coupling, as the valence and conduction bands overlap by at least 0.30 eV.", "Its bands, in r²SCAN, touch or overlap only slightly, and that functional can close a real gap."]}, "run_times": {"relaxation_and_ground_state": ["The learned potential PET-OMat, first guess at the structure, which DFT may not use (6 atoms): 10 s on 4 vCPUs (AMD EPYC).", "Our DFT code, r²SCAN single point, 4 runs (6 atoms): from 8 s (288 k-points, spin-polarised, light settings) to 20 s (847 k-points) on 4 vCPUs (Intel Xeon), summing to 48 s.", "Our DFT code, r²SCAN relaxation (6 atoms, 384 k-points, 6 steps): 34 s on 4 vCPUs (Intel Xeon).", "Our DFT code, r²SCAN single point with band energies, 2 runs (6 atoms, 450 k-points): 13 s (bands at 11 k-points) and 56 s (bands at 203 k-points) on 4 vCPUs (Intel Xeon).", "Our DFT code, r²SCAN single point with band energies (6 atoms, 450 k-points, bands at 667 k-points): 20 s on 16 vCPUs (Intel Xeon)."]}}